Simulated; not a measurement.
{"formula": "Li2HfTiPd2In2", "space_group": "P-4m2", "property": "electric field gradients and quadrupole couplings", "method": {"name": "r²SCAN", "program": "dft", "known_error": "In our tests on 74 crystals, 83 quadrupole couplings of various elements lay typically 10% from the measured ones, and within 25% four times in five, though small ones can be far off."}, "notes": ["The gradients are for atoms at rest. Vzz is the tensor's principal value of largest size. A coupling is the size of eQVzz/h, for the isotope's tabulated quadrupole moment Q (Stone, IAEA, INDC(NDS)-0833, 2021). A site's number counts its element's sites in the structure's order.", "Spin–orbit coupling is left out, which can move the gradients at and beside Hf and In. In our tests it moved some heavy elements' by next to nothing, and Bi's in Bi₂Se₃ by over half.", "The remaining notes are on the crystal's structure and ground state.", "In an intermetallic compound, boride, carbide or silicide of a transition metal, the gap in r²SCAN can be too wide as well as too narrow."], "caution": "Some of these results are doubtful; see the notes after them.", "structure": {"cell": {"a": 4.527, "c": 6.411}, "sites": [["Li", "2g", 0, 0.5, 0.2626], ["Hf", "1a", 0, 0, 0], ["Ti", "1c", 0.5, 0.5, 0.5], ["Pd", "2g", 0, 0.5, 0.7454], ["In", "1b", 0.5, 0.5, 0], ["In", "1d", 0, 0, 0.5]], "relaxed_in": "r²SCAN", "starting_structure": "a calculated one from the Open Quantum Materials Database"}, "values": {"sites": {"Li": {"Vzz_1e21_V_per_m2": 0.0}, "Hf": {"Vzz_1e21_V_per_m2": -1.18, "asymmetry": 0.0, "isotope": "177Hf", "quadrupole_coupling_size_MHz": 95.9, "highest_NQR_line_MHz": 20.6}, "Ti": {"Vzz_1e21_V_per_m2": 0.34, "asymmetry": 0.0, "isotope": "49Ti", "quadrupole_coupling_size_MHz": 2.04, "highest_NQR_line_MHz": 0.437}, "Pd": {"Vzz_1e21_V_per_m2": null}, "In1": {"Vzz_1e21_V_per_m2": 1.92, "asymmetry": 0.0, "Vzz_axis": "along c", "isotope": "115In", "quadrupole_coupling_size_MHz": 35.8, "highest_NQR_line_MHz": 5.96}, "In2": {"Vzz_1e21_V_per_m2": -1.75, "asymmetry": 0.0, "Vzz_axis": "along c", "isotope": "115In", "quadrupole_coupling_size_MHz": 32.7, "highest_NQR_line_MHz": 5.45}}}, "ground_state": {"method": "r²SCAN", "program": "dft", "energy_above_hull_meV_per_atom": 0, "magnetic_order": "none"}, "notes_on_the_results": {"notes": ["In 10²¹ V/m², Vzz comes out as −0.32 (asymmetry 0.91) at Pd. That isn't given as a value, since it's what is left of large parts that cancel, on which our codes have disagreed.", "By Löwdin's projections, In1's p orbital along the axis of Vzz holds 0.97 electrons, and the two across it 0.97 each on average; In2's p orbital along the axis of Vzz holds 0.99 electrons, and the two across it 0.99 each on average. These counts move charge from anions to cations, so they compare only between sites with like neighbours, and to about 0.03 electron. In our tests an imbalance of under 0.2 electron followed the gradient poorly.", "At Li, Vzz is under 0.005 in size, and is counted as zero.", "Where the asymmetry is near 1, Vzz's sign and axis say little."]}, "run_times": {"this_property": ["r²SCAN single point with electric field gradients (8 atoms, 256 k-points): 24 s on 4 vCPUs (Intel Xeon).", "r²SCAN single point (8 atoms, 256 k-points): 26 s on 4 vCPUs (Intel Xeon).", "Together these used 3.3 vCPU-minutes."]}}